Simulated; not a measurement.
{"formula": "Ba2GaGeN", "space_group": "P2_1/m", "property": "dielectric response", "method": {"name": "r²SCAN perturbation theory for the field, and r²SCAN+rVV10 finite displacements for the vibrations, at 0 K", "program": "dft", "known_error": "In our tests against measurements, in r²SCAN, electronic permittivities were typically 5% off (81 crystals)."}, "caution": "Some of these results are doubtful; see the notes after them.", "values": {"static_permittivity": null, "electronic_permittivity": null, "ionic_permittivity": null, "refractive_index": null, "principal_refractive_indices": null, "birefringence": null, "reflectance_below_the_gap": null, "electronic_polarisability_Å3_per_formula_unit": null, "static_permittivity_tensor": null, "electronic_permittivity_tensor": null, "born_charges_e": null, "infrared_active_frequencies_cm-1": null, "permittivity_that_each_adds": null, "other_optical_frequencies_cm-1": null, "highest_polar_longitudinal_frequency_cm-1": null}, "structure": {"cell": {"a": 7.246, "b": 4.184, "c": 9.265, "beta": 108.86}, "sites": [["Ba", "2e", 0.1887, 0.25, 0.3819], ["Ba", "2e", 0.2033, 0.25, 0.9609], ["Ga", "2e", 0.5398, 0.25, 0.754], ["Ge", "2e", 0.6575, 0.25, 0.297], ["N", "2e", 0.8146, 0.25, 0.8281]], "relaxed_in": "r²SCAN+rVV10", "starting_structure": "a measured one from the Crystallography Open Database"}, "ground_state": {"method": "r²SCAN+rVV10", "program": "dft", "energy_above_hull_meV_per_atom": 0, "magnetic_order": "none"}, "notes_on_the_results": {"notes": ["The numbers that follow are only as calculated, and are too unsure to count as results. In r²SCAN+rVV10 the gap is only 0.10 eV, which is too small for us to rely on the response to a field.", "Electronic permittivity ε∞, with the ions held: 22.32 along b, and from 9.19 to 11.36 in the plane of a and c, with a mean of 14.29. Well below the gap and above the vibrations, the mean gives a refractive index of 3.780, and the birefringence is 1.692. The least direct gap is only 0.48 eV in r²SCAN, whose gaps are usually too narrow, so the electronic permittivity and the figures that follow from it may be too large. In our tests r²SCAN's ε∞ was 7% above measurement in GaAs, but 29% in Cu₂O, whose band edge has d states.", "Born charges in e, as means over directions: Ba1 +2.56 (principal values +2.21, +2.67 and +2.81), Ba2 +2.95 (principal values +2.64, +2.86 and +3.35), Ga +1.98 (principal values +0.34, +1.34 and +4.25), Ge −3.51 (principal values −5.71, −2.85 and −1.98), N −3.98 (principal values −4.79, −3.86 and −3.29).", "Static permittivity, with the ions free and the cell held: 44.3 along b, and from 16.9 to 27.8 in the plane of a and c, with a mean of 29.7. Of the 15.4 that the ions add to the mean permittivity, 3.59 comes from the vibration at 91 cm⁻¹ (kinetic energy 73% Ge and 26% Ba), 3.45 from that at 228 cm⁻¹ (83% N and 17% Ga) and 3.40 from that at 94 cm⁻¹ (36% Ba, 35% Ge and 26% Ga). The lowest vibration that adds 0.1 or more is at 78 cm⁻¹ (93% Ba), and adds 0.13. The polar vibrations' mean frequency, weighted by what each adds and taken over inverse squares, is 118 cm⁻¹.", "Optical vibrations at Γ, without the longitudinal shift, run from 57 to 597 cm⁻¹, and number 27. The lowest optical vibration's kinetic energy is 62% Ba, 24% Ga and 13% Ge, and the highest one's 88% N and 12% Ga. With the field that a long polar wave brings, the highest frequency in any direction is 631 cm⁻¹.", "The remaining notes are on the crystal's structure and ground state.", "In r²SCAN+rVV10, a gap as narrow as this crystal's is often half the real one, or less."]}, "run_times": {"this_property": ["r²SCAN+rVV10 finite-difference Γ-point phonons with their ground state (10 atoms, 144 k-points): 2.0 min on 16 vCPUs (AMD EPYC).", "r²SCAN DFPT permittivity and Born charges with their ground state (10 atoms, 144 k-points, 864-point k-mesh for the density and further k-points of its own for the field's response): 2.4 min on 16 vCPUs (AMD EPYC).", "Together these used 71 vCPU-minutes."]}}